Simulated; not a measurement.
{"formula": "Sc3Ti2NbN6", "space_group": "C2/m", "property": "optical response and colour of a metal", "method": {"name": "r²SCAN", "program": "dft", "known_error": "In our tests on 21 metals, its reflectance near 633 nm missed the measured one by 4 percentage points in the median, but by 19 to 28 in copper, TiN and AuAl₂, and in an earlier test by 38 in VN."}, "notes": ["The spectrum is that of independent particles, without local fields or spin–orbit coupling. The free electrons' damping isn't calculated, but taken as 0.1 eV. The transitions between bands are smeared by 0.1 eV, and their lifetimes, which would smooth peaks and dips, are left out.", "A reflectance is a flat surface's at normal incidence, and the colour is that of its mirror reflection in daylight. They and ε are means over polarisations. The film is free-standing and has that mean ε, and the sunlight is AM1.5G. The sphere is far smaller than the wavelength, and a value for a range is a mean over photon energy. The dip is the lowest clear local minimum from 390 to 750 nm, and its place is only rough.", "The lowest plasmon is taken as the first energy at which ε₁ rises through zero with an ε₂ under 2, or under 5 if that zero is sharp. The strongest peak of energy loss can lie far higher. Over 8 eV ε₁ often grazes zero, so the plasmon can be many eV wide, and another zero could have counted. Its energy hasn't been tested against measurement."], "structure": {"cell": {"a": 5.347, "b": 9.265, "c": 5.394, "beta": 109.31}, "sites": [["Sc", "2a", 0, 0, 0], ["Sc", "4g", 0, 0.3325, 0], ["Ti", "4h", 0, 0.1676, 0.5], ["Nb", "2d", 0, 0.5, 0.5], ["N", "4i", 0.242, 0, 0.74], ["N", "8j", 0.2489, 0.3308, 0.7394]], "relaxed_in": "r²SCAN", "starting_structure": "a calculated one from the Alexandria database"}, "values": {"unscreened_plasma_energy_of_free_electrons_eV": 5.26, "least_unscreened_plasma_energy_over_polarisations_eV": 4.96, "polarisation_of_plasmon_and_onset": "none, as they are those of the mean ε", "lowest_plasmon_eV": 13.76, "interband_onset_eV": null, "reflectance_percent": {"450 nm": 18, "550 nm": 36, "633 nm": 66, "650 nm": 69}, "permittivity_at_633_nm": {"ε1": -5.0, "ε2": 4.1}, "dip_in_reflectance": {"wavelength_nm": 420, "reflectance_percent": 17}, "interband_ε2": {"0.5 eV": 48, "0.75 eV": 17, "1 eV": 6.6, "1.25 eV": 18, "1.5 eV": 8.6, "2 eV": 3.5, "3 eV": 3.2, "5 eV": 6.0}, "plasmonic_quality_−ε1/ε2_at_633_nm": 1.2, "colour_CIELAB": {"L*": 70, "a*": 17, "b*": 34, "C*": 38}, "sunlight_absorbed_by_an_opaque_piece_percent": 39, "daylight_through_a_10_nm_film_percent": 68, "width_of_hyperbolic_range_eV": 0.06, "absorption_of_a_small_sphere_in_water_um2_per_um3": {"400 to 700 nm": 36, "700 to 1350 nm": 6.0}, "mean_interband_ε2_from_800_to_2500_nm": 16}, "ground_state": {"method": "r²SCAN", "program": "dft", "energy_above_hull_meV_per_atom": 47, "magnetic_order": "none"}, "notes_on_the_results": {"notes": ["The free electrons' plasma energy is 5.26 eV (5.5 perpendicular to the bc plane, 5.3 along b and 5.0 along c). The mean ε₁ first rises through zero at 2.43 eV, but with an ε₂ of 3.5 that is too damped to count as a plasmon. With such a loss a zero counts only if its width is under a fifth of its energy, and this one's width is 1.18 eV. The lowest zero that is sharp, or has little loss, is the plasmon at 13.76 eV.", "Up to 8 eV, the mean ε₂ of the transitions between bands has local peaks of 18 at 1.3 eV and 9.4 at 6.3 eV. It is already over 1 at 0.3 eV, the lowest energy that is looked at, so no onset is given. A clear window, in which it stays under 1 just above the plasmon, is looked for only where the plasmon lies under 5 eV.", "At 633 nm, by axis, ε is −5.2 + 2.7i along b, −5.0 + 3.8i at 32° from a and −4.8 + 5.7i at 13° from c. Depending on the polarisation, the reflectance runs from 56 to 72%, a contrast of 16 points.", "Between 0.5 and 5 eV, a small sphere of it in water absorbs with its most prominent peak at 2.08 eV, where its cross-section for each volume is 73 μm² per μm³ and ε is −3.4 + 2.4i for the polarisation that absorbs most. The sphere's plasmon needs ε₁ near −3.5 and a small ε₂.", "From 1.07 eV to 1.13 eV the crystal is hyperbolic: ε₁ is negative for one polarisation and positive for another, and in both larger in size than ε₂. The loss matters least at 1.08 eV, where ε is −32 + 9.2i along a and 7.8 + 6.6i perpendicular to the ab plane. Its lower end is set by the positive ε₁, and just beyond it ε is 4.8 + 5.5i perpendicular to the ab plane. Its upper end is set by the positive ε₁, and just beyond it ε is 15 + 16i perpendicular to the ab plane."]}, "run_times": {"this_property": ["r²SCAN single point with independent-particle optics (12 atoms, 8×8×8 k-mesh, 125 bands, k·p interpolation between the k-points): 30 s on 16 vCPUs (AMD EPYC)."]}}